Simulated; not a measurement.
{"formula": "Ta2B0.5Co0.5", "space_group": "I4/mcm", "property": "random alloy", "of": {"alloy": "Ta2B1-xCox", "x": 0.5}, "method": {"name": "r²SCAN on a special quasirandom cell of 60 atoms, at 0 K and without the entropy of mixing", "program": "The DFT code, and icet 4.0 for the arrangement", "known_error": "We have no test on such alloys, and in our tests on eight alloys of two metals, the mixing energy missed the measured or fitted one by 17 meV per atom on average, and by 48 in Cu–Au."}, "notes": ["Neither end member was found to have moments, and the cell was calculated without spin.", "The distances are means over each shared site's 10 nearest atoms.", "The formation energy is relative to bcc Ta, ferromagnetic fcc Co (lower in r²SCAN than its usual form) and α-rhombohedral B.", "r²SCAN puts the magnetic metals Cr, Fe and Co too low in energy beside many of their compounds, so one that has been made can seem unstable, most of all where that element is among its competing phases. In our tests, the formation energies of CoSb, Co₂P, Zr₂Co, HfCo₂, FeGe, FeSi and Cr₃Si lay about 0.1 to 0.2 eV per atom above measured ones, but those of Pt's alloys with Cr or Fe (CrPt₃, FePt, FePt₃ and Fe₃Pt) lay about as far below."], "values": {"mixing_energy_meV_per_atom": 48.6, "interaction_parameter_eV_per_shared_site": 0.583, "formation_energy_eV_per_atom": -0.335, "density_g_per_cm3": 15.16, "volume_Å3_per_atom": 14.49, "volume_above_vegards_law_percent": 0.5, "mean_nearest_neighbour_distances_Å": {"Ta–B": 2.51, "Ta–Co": 2.58, "B–B": 2.65, "B–Co": 2.35, "Co–Co": 2.43}}, "structure": {"cell": {"a": 5.962, "c": 4.892}, "sites": [["Ta", "8h", 0.1632, 0.6632, 0], [{"B": 0.5, "Co": 0.5}, "4a", 0, 0, 0.25]], "relaxed_in": "r²SCAN", "starting_structure": "one between the relaxed Ta2B and Ta2Co, both begun in the structure of Ta2B, which is a measured one from the Crystallography Open Database"}, "ground_state": {"method": "r²SCAN", "program": "dft", "energy_above_hull_meV_per_atom": 65}, "notes_on_the_results": {"notes": ["By a learned potential, Ta2B would distort in this structure and gain 28 meV per atom. Its energy and volume leave that out, while the alloy's cell was free to distort, so the mixing energy may be too low, and the departure from Vegard's law may be the distortion's.", "Among measured and predicted phases the hull is of Ta2Co (I4/mcm), Ta3B2 (P4/mbm) and Ta (P-42_1m), and lies 16 meV per atom below the end members in this structure, from which the mixing energy is taken.", "The mixing energy takes the end members on the cell's own k-points, and would be 48.6 meV per atom with them on their usual meshes. In our tests on small cells of metals, the k-points left errors of up to 4 meV per atom in the mixing energy.", "The structure is the supercell's average, in Ta2B's symmetry, and the atoms lie up to 0.19 Å from its sites. A learned potential took the relaxation's first steps, and DFT finished it."]}, "run_times": {"this_property": ["r²SCAN single point, 5 runs (6 atoms): from 9 s (5×5×5 k-mesh, spin-polarised) to 26 s (1,008 k-points) on 4 vCPUs, summing to 90 s.", "r²SCAN relaxation, 2 runs (6 atoms): 5 s (8×8×8 k-mesh, 5 steps) and 10 s (1,008 k-points, 4 steps) on 16 vCPUs (Intel Xeon).", "r²SCAN single point with band energies (6 atoms, 8×8×8 k-mesh, bands at 248 k-points): 7 s on 16 vCPUs (Intel Xeon).", "r²SCAN single point with density of states (6 atoms, 6×6×6 k-mesh, 12×12×12 k-mesh for the density of states): 18 s on 4 vCPUs (Intel Xeon).", "r²SCAN+SOC single point with density of states (6 atoms, 6×6×6 k-mesh, 12×12×12 k-mesh for the density of states): 19 s on 16 vCPUs (Intel Xeon).", "The learned potential PET-OMat, first guess at the structure, which DFT may not use (6 atoms): 6 s on 4 vCPUs (Intel Xeon).", "r²SCAN single point, 12 runs: from 6 s (6 atoms, 7×7×7 k-mesh, light settings) to 28 s (12 atoms, 180 k-points, spin-polarised, light settings) on 4 vCPUs, summing to 2.6 min.", "r²SCAN single point, 4 runs: from 17 s (6 atoms, 1,200 k-points) to 4.1 min (60 atoms, 120 k-points) on 16 vCPUs (Intel Xeon), summing to 5.2 min.", "r²SCAN relaxation, 3 runs (6 atoms): from 7 s (192 k-points, 2 steps) to 14 s (8×8×8 k-mesh, 5 steps) on 4 vCPUs (Intel Xeon), summing to 30 s.", "r²SCAN relaxation (60 atoms, 48 k-points, 5 steps): 3.6 min on 16 vCPUs (Intel Xeon).", "r²SCAN single point with band energies (6 atoms, 8×8×8 k-mesh, bands at 216 k-points): 11 s on 4 vCPUs (AMD EPYC).", "The learned potential PET-MAD, relaxations of the shaken end members, with the choice of their supercell (60 atoms): 40 s on 4 vCPUs (AMD EPYC).", "icet and the learned potential PET-MAD, search for a special quasirandom structure, and its relaxation to start DFT from (60 atoms): 30 s on 4 vCPUs (AMD EPYC).", "Together these used 3.0 vCPU-hours.", "Of these, the runs added for a random alloy's supercell (methods run: r²SCAN, a learned potential) used 2.9 vCPU-hours.", "A calculation may also rest on runs that weren't added for it.", "Its runs, timed or not, include those on its pure end members."]}}